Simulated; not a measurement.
{"formula": "La2NiBi", "space_group": "Pnma", "property": "surface energy and work function", "of": {"face": "(1 0 0)", "terminations": ["Ni, with La at 0.14 Å beneath it as cut", "Bi, with La at 0.48 Å beneath it as cut"]}, "method": {"name": "r²SCAN+rVV10 on a slab", "program": "dft", "known_error": "In our r²SCAN tests on four faces of Fe and Ni, work functions were 0.25 to 1.0 eV too low, and Fe's mean surface energy matched measurement; other magnets' are untested."}, "notes": ["The slab was started in the crystal's magnetic order, and no other was tried at the face.", "The surface stress is rough: in our test on one face of a metal, it went from 0.8 to 1.9 N/m with the mesh and the thickness.", "The cut breaks 10.9 La–Bi (3.37 to 3.51 Å), 5.5 La–La (3.55 to 3.91 Å), 5.5 La–Ni (2.80 to 3.06 Å) and 1.8 Ni–Bi (2.85 Å) bonds per nm², for the two new faces together.", "The slab's two sides differ, so its energy and stress are their means, and any pair of numbers is in the order of the terminations.", "The slab is bare and stoichiometric. A learned potential (PET-OMat) chose its cut and starting positions, from which r²SCAN+rVV10 relaxed it, with its middle held. A reconstruction may have been missed, and no other thickness was tried.", "The values leave out spin–orbit coupling."], "caution": "The crystal's structure or ground state is in some doubt; see the notes after the results.", "structure": {"cell": {"a": 8.366, "b": 4.616, "c": 11.891}, "sites": [["La", "4c", 0.0392, 0.25, 0.1973], ["La", "4c", 0.2757, 0.25, 0.9494], ["Ni", "4c", 0.4445, 0.25, 0.5168], ["Bi", "4c", 0.1674, 0.25, 0.6565]], "relaxed_in": "r²SCAN+rVV10", "starting_structure": "a calculated one from the Open Quantum Materials Database", "slab": {"atoms": 32, "thickness_A": 16.7, "surface_cell": {"a": 4.62, "b": 11.89, "gamma": 90.0}}}, "values": {"mean_surface_energy_J_per_m2": 0.98, "work_function_eV": [2.41, 3.31], "mean_tensile_surface_stress_averaged_over_directions_N_per_m": 0.9, "outer_atoms_move_out_from_slab_middle_A": [{"Ni": -0.39}, {"Bi": -0.1}]}, "ground_state": {"method": "r²SCAN+rVV10", "program": "dft", "energy_above_hull_meV_per_atom": 0, "magnetic_order": "antiferromagnetic"}, "notes_on_the_results": {"notes": ["Another cut of this face gives 1.09 J/m².", "The remaining notes are on the crystal's structure and ground state.", "Only some starts reach its moments, and DFT often gives such a metal moments that the real one lacks, so this one's may not be real."]}, "run_times": {"this_property": ["The learned potential PET-OMat, first guess at the structure, which DFT may not use (16 atoms): 12 s on 4 vCPUs (AMD EPYC).", "The learned potential PET-OMat, screening and relaxations of candidate slabs, 3 runs (at most 96 atoms): from 31 s (1 face) to 4.1 min (15 faces) on 16 vCPUs, summing to 5.3 min.", "r²SCAN+rVV10 relaxation in a fixed cell, 4 runs (spin-polarised, cell with vacuum): from 5.8 min (32 atoms, 32 k-points, 6 steps) to 7.7 min (16 atoms, 40 k-points, 7 steps) on 16 vCPUs (AMD EPYC), summing to 27 min.", "r²SCAN+rVV10 single point, 7 runs (spin-polarised): from 2.8 min (16 atoms, 480 k-points) to 12 min (32 atoms, 48 k-points, cell with vacuum) on 16 vCPUs (AMD EPYC), summing to 37 min.", "Together these used 18 vCPU-hours.", "These runs were for 4 cuts of its faces together."]}}